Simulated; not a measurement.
{"formula": "PtAg2Au9", "space_group": "P4/mmm", "property": "relaxed structure and formation energy", "method": {"name": "r²SCAN", "program": "dft", "known_error": "On alloys and other crystals with few anions or none in our tests, it missed measured formation enthalpies by 0.05 eV per atom and volumes by 1.5% on average. Its competing phases and elements may have used any of our builds. Put on one zero, their energies agreed within 0.13 meV per atom in nine of ten, but about one magnetic run in fifty ended in another state."}, "notes": ["A learned potential took the relaxation's first steps, and DFT finished it. No distortion of lower symmetry was looked for, except any that an order of spins or orbitals brings, so the crystal may be unstable against one.", "The values with spin–orbit coupling rest on a further run, with no atom moved. All the others leave it out.", "The hull is built from a list of measured and predicted phases of these elements, in the same method. Most of those were relaxed by a learned potential and then loosely by DFT, which in a few left the potential's cell as it was.", "In our tests the cohesive energies of 22 transition metals missed by 0.4 eV per atom on average, and a compound carries its elements' errors in proportion.", "The states at the Fermi level are averaged over about 0.1 eV.", "A label such as Au1 counts that element's sites, in the structure's order.", "The formation energy is relative to fcc Pt, fcc Ag and fcc Au.", "Our list of phases has no other structure of this formula, so none was compared."], "values": {"formation_energy_eV_per_atom": -0.031, "energy_above_hull_meV_per_atom": 9, "cohesive_energy_eV_per_atom": 3.55, "band_gap_eV": 0.0, "states_at_fermi_level_per_eV_per_atom": 0.24, "unenhanced_sommerfeld_coefficient_mJ_per_K2_per_mol_of_atoms": 0.56, "density_g_per_cm3": 17.5, "volume_Å3_per_atom": 17.27, "magnetic_order": "none", "formation_energy_with_spin_orbit_eV_per_atom": -0.03, "band_gap_with_spin_orbit_eV": 0.0, "states_at_fermi_level_with_spin_orbit_per_eV_per_atom": 0.26, "dimensions_of_bonding": 3, "is_polar": false, "nearest_neighbours_Å": {"Au–Au": 2.87, "Pt–Au": 2.87, "Ag–Au": 2.9}, "neighbours": {"Pt": "12 Au (8 at 2.87 and 4 at 2.91 Å) [cuboctahedron]", "Ag": "12 Au (4 at 2.90, 4 at 2.91 and 4 at 2.92 Å) [cuboctahedron]", "Au1": "8 Au at 2.87 Å and 4 Pt at 2.91 Å [cuboctahedron]", "Au2": "8 Au at 2.91 Å and 4 Ag at 2.92 Å [cuboctahedron]", "Au3": "4 Ag at 2.91 Å and 8 Au at 2.91 Å [cuboctahedron]", "Au4": "2 Pt at 2.87 Å, 8 Au (2 at 2.87 and 6 at 2.91 Å) and 2 Ag at 2.90 Å [cuboctahedron]"}, "lowest_mixture_of_other_formulas": [{"formula": "AgAu3", "space_group": "Pm-3m", "share_of_atoms": 0.467, "formation_energy_eV_per_atom": -0.06, "structure_is_from": "the Materials Project"}, {"formula": "AgAu8", "space_group": "I4/mmm", "share_of_atoms": 0.45, "formation_energy_eV_per_atom": -0.028, "structure_is_from": "Alexandria"}, {"formula": "Pt", "share_of_atoms": 0.083}], "energy_above_that_mixture_meV_per_atom": 9}, "structure": {"cell": {"a": 4.11, "c": 12.266}, "sites": [["Pt", "1a", 0, 0, 0], ["Ag", "2g", 0, 0, 0.3309], ["Au", "1c", 0.5, 0.5, 0], ["Au", "2e", 0, 0.5, 0.5], ["Au", "2h", 0.5, 0.5, 0.3318], ["Au", "4i", 0, 0.5, 0.1638]], "relaxed_in": "r²SCAN", "before_relaxation": {"source": "a calculated one from the Alexandria database", "space_group": "P4/mmm", "cell": {"a": 4.149, "c": 12.354}, "sites": [["Pt", "1a", 0, 0, 0], ["Ag", "2g", 0, 0, 0.3311], ["Au", "1c", 0.5, 0.5, 0], ["Au", "2e", 0, 0.5, 0.5], ["Au", "2h", 0.5, 0.5, 0.3318], ["Au", "4i", 0, 0.5, 0.1637]]}}, "notes_on_the_results": {"notes": ["No lower state came from starting with parallel spins."]}, "run_times": {"relaxation_and_ground_state": ["The learned potential PET-MAD, first guess at the structure, which DFT may not use (12 atoms): 18 s on 4 vCPUs (AMD EPYC).", "r²SCAN single point, 5 runs (12 atoms): from 17 s (144 k-points, light settings) to 44 s (432 k-points) on 4 vCPUs (Intel Xeon), summing to 2.3 min.", "r²SCAN relaxation, 2 runs (12 atoms): 11 s (243 k-points, 5 steps) and 14 s (432 k-points, 7 steps) on 16 vCPUs.", "r²SCAN single point with band energies (12 atoms, 200 k-points, bands at 130 k-points): 13 s on 16 vCPUs (Intel Xeon).", "r²SCAN single point with density of states (12 atoms, 147 k-points, 1,176-point k-mesh for the density of states): 8 s on 16 vCPUs (AMD EPYC).", "r²SCAN+SOC single point with density of states (12 atoms, 147 k-points, 1,176-point k-mesh for the density of states): 75 s on 16 vCPUs (Intel Xeon).", "Together these used 43 vCPU-minutes."]}}